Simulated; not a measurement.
{"step": "OBO* → BO* + O*", "face": "Mo(321)", "about": "Part of a survey of atoms and small clusters of C, B, Si and P, some with N or O, which a precursor or co-reactant might leave in the thermal atomic layer deposition of Mo on itself. The slab was cut from the crystal at rev-vdW-DF2's lattice (a = 3.149 Å), and is 8.2 Å thick, with its lowest 45% of atoms held. It has narrow (110) terraces, between close-packed steps. In rev-vdW-DF2's tests of this slab with Cl, CO and an adatom, a finer k-mesh than the energies' moved an energy of adsorption by up to 0.02 eV (0.9%), a wider cell (where the site was the same) by 0.010 eV (0.5%), and more held layers by 0.007 eV (0.4%), where the percentages are of those energies' mean size.", "method": "Plane-wave PAW DFT in our DFT code. rev-vdW-DF2 made the structures and vibrations, from starts that learned potentials proposed, and r²SCAN+rVV10, optB88-vdW and RPBE are single points on those structures. optB88-vdW is close kin to rev-vdW-DF2, so their agreement shows little, and RPBE has no dispersion, so it binds large fragments too weakly. A star marks what is adsorbed. Each fragment is alone in its cell on a clean face, where a film that grows is crowded and rough. Energies are electronic, with no zero-point energy unless they say so. The slab is Mo66, with its lowest 30 atoms held, in a cell of 1.11 nm² by 22.5 Å, with a dipole correction. Its k-mesh is 2×2 shifted for structures and 3×3 for energies, which are extrapolated from a Gaussian smearing of 0.2 eV. Each energy had a search for lower electronic states. rev-vdW-DF2's also tested for a magnet, and the other methods have spin only where it found one. Wavenumbers are with the slab held still, so by the reduced mass the stretch of a bond to one of its atoms is too low, by up to about half where that atom is much the lighter. Reactants and products are each at their lowest found, and apart, from runs that aren't among those timed here. Atoms count as bonded within 1.22 times the sum of their covalent radii plus 0.1 Å, and hollows of different stacking aren't told apart.", "search": "The learned potential PET-MAD began 18 scans and 40 guesses with the bonds half made, and refined the lowest, which it also tried at 24 other places. Another learned potential climbed from 32 copies of the lowest tops. DFT tried 3 of the lowest paths, and a lower one may exist. Moves between sites and conformers are taken to be faster than the step. One calculator jumped between all these structures, which is the likely cause of any warning on its trajectory's energy.", "known_errors": ["Against 15 barriers of small molecules on Ru, Rh, Ir and NiAl, derived from measurements (three are those of functionals that match molecular beams, one of them RPBE), the mean absolute error was 0.41 eV (46% of the mean size) in rev-vdW-DF2, 0.50 (55%) in r²SCAN+rVV10, 0.35 (39%) in optB88-vdW and 0.16 (18%) in RPBE. On average rev-vdW-DF2 put the 7 from the gas 0.56 eV (77%) too low, the 5 splittings on the surface 0.29 eV (31%) too low and the 3 recombinations 0.28 eV (22%) too high. In rev-vdW-DF2, 29 differences between them of over 0.2 eV (0.87 on average) were 58% off, and 86% had the right sign. So rev-vdW-DF2 missed our pass mark (0.2 eV and 25%, with differences under 50% off and 85% right in sign). RPBE met it. Trends between faces are barely tested. No measured case had a halogen, a precursor or a large ligand, or was on Mo or a silicide.", "No measured case had B, Si, P, a bare cluster or a C–C scission, and the error in an energy of formation grows with each atom.", "A random 162 steps were searched again on PET-MAD alone, about three times as hard and from another seed. In rev-vdW-DF2 its top was over 0.1 eV lower (about 14% of a typical barrier) in 24, and that much higher in 11. Only 10 of the lower ones were converged saddles that lead to the products, and those were at most 0.5 eV lower.", "As a test of the program alone, VASP made r²SCAN+rVV10 single points on the same structures for 1099 steps of smaller fragments without spin. Its barriers differed from our DFT code's by a mean 0.004 eV (0.6% of their mean size), and by at most 0.03."], "outcome": "The top is a saddle that was converged on DFT's forces, with a negative curvature along its mode. DFT relaxations from its two sides gave the structures before and after it. Those could stop at 0.05 eV/Å, so either may be a shelf and no true minimum.", "top_above_the_reactants_eV": {"rev-vdW-DF2": 0.82, "r²SCAN+rVV10": 0.87, "optB88-vdW": 0.84, "RPBE": 0.76, "range": "0.11 eV, 13% of their mean size (0.05 eV without RPBE)"}, "reaction_energy_eV": {"rev-vdW-DF2": -0.14, "r²SCAN+rVV10": -0.21, "optB88-vdW": -0.11, "RPBE": -0.16, "range": "0.10 eV, 65% of their mean size (0.10 eV without RPBE)", "signs": "agree"}, "rates": {"about": "By transition-state theory, at kT/h over the highest in free energy of the top and the two sides, with no tunnelling, diffusion or count of equivalent paths. Where two fragments meet, a constant is per site, and is to be multiplied by both coverages. The adsorbate's atoms vibrate harmonically on a rigid slab, with imaginary modes and those under 50 cm⁻¹ raised to that, which understates the entropy of what is loosely bound.", "°C": [200, 300, 400], "forward": {"rev-vdW-DF2_zero_point_change_to_the_top_eV": -0.05, "rev-vdW-DF2_prefactor_over_the_top_at_300_°C_per_s": "1.0e+13", "log10_rate_constant_per_s": {"rev-vdW-DF2": [4.7, 6.2, 7.3], "r²SCAN+rVV10": [4.2, 5.8, 6.9], "optB88-vdW": [4.5, 6.0, 7.1], "RPBE": [5.4, 6.8, 7.7], "range": [1.2, 1.0, 0.8], "range_without_RPBE": [0.5, 0.4, 0.4]}}, "backward": {"rev-vdW-DF2_zero_point_change_to_the_top_eV": -0.01, "rev-vdW-DF2_prefactor_over_the_top_at_300_°C_per_s": "6.9e+12", "log10_rate_constant_per_s": {"rev-vdW-DF2": [2.6, 4.4, 5.7], "r²SCAN+rVV10": [1.3, 3.3, 4.8], "optB88-vdW": [2.8, 4.5, 5.8], "RPBE": [3.1, 4.8, 6.0], "range": [1.8, 1.5, 1.2], "range_without_RPBE": [1.5, 1.2, 1.0]}}}, "in_rev-vdW-DF2": {"apart": {"OBO*": "O to 2 Mo (×2); B to 5 Mo", "BO*": "B to 4 Mo; O to 2 Mo", "O*": "O to 3 Mo"}, "along_the_path": {"before": {"eV_against_the_top_on_the_structures_mesh": -0.81, "parting_B2–O3_Å": 1.4, "bonded": "O to 2 Mo (×2); B to 5 Mo"}, "top": {"eV_against_the_top_on_the_structures_mesh": 0.0, "parting_B2–O3_Å": 2.13, "bonded": "O to 2 Mo (×2); B to 5 Mo"}, "after": {"eV_against_the_top_on_the_structures_mesh": -0.27, "parting_B2–O3_Å": 2.8, "bonded": "O to 3 Mo; B to 4 Mo; O to 2 Mo"}}, "at_the_top": {"bonds_to_the_slab_Å": {"O1–Mo(s)": [2.25, 2.25], "B2–Mo(s)": [2.16, 2.44, 2.6, 2.64, 2.72], "O3–Mo(s)": [1.95, 2.02]}, "own_bonds_Å": {"O1–B2": 1.35}, "bader_charge_e": -1.73, "bader_charges_e": {"O1": -1.41, "B2": 0.69, "O3": -1.02}, "work_function_eV": {"clean": 4.45, "with_it": 4.76}, "d_band_centre_of_the_bonded_atoms_when_clean_eV": -0.2, "largest_move_of_a_slab_atom_Å": 0.22, "wavenumbers_cm-1": "274i 142 226 254 325 348 447 585 1170", "structure_Å": "O1 0.00 0.00 0.95; B2 -0.61 -1.01 0.29; O3 -2.05 -2.10 1.42; Mo(s) -0.48 1.56 -0.60; Mo(s) 1.51 -0.30 -0.69; Mo(s) 0.53 -2.69 -1.39; Mo(s) -1.54 -0.80 -1.64; Mo(s) -1.42 -3.47 0.08; Mo(s) -3.38 -1.55 0.12"}}, "run_times": ["a search for a fragment's poses with the learned potential PET-MAD (69 atoms): 254 s on 16 vCPUs (Intel Xeon).", "a search for a step's saddles with the learned potential PET-MAD (69 atoms): 390 s on 16 vCPUs (Intel Xeon).", "rev-vdW-DF2 search for a saddle and its ends in our DFT code, with the learned potential PET-MAD choosing the steps (69 atoms): 742 s on 16 vCPUs (AMD EPYC).", "rev-vdW-DF2 relaxation of a slab in our DFT code (66 atoms): 29 s on 16 vCPUs (AMD EPYC).", "rev-vdW-DF2 single point on a slab in our DFT code, with a search for lower electronic states, 3 runs (66 to 69 atoms): 15 to 414 s each on 16 vCPUs (AMD EPYC, Intel Xeon).", "r²SCAN+rVV10 single point on a slab in our DFT code, with a search for lower electronic states, 2 runs (66 to 69 atoms): 109 to 176 s each on 16 vCPUs (AMD EPYC).", "optB88-vdW single point on a slab in our DFT code, with a search for lower electronic states, 2 runs (66 to 69 atoms): 31 to 86 s each on 16 vCPUs (AMD EPYC, Intel Xeon).", "RPBE single point on a slab in our DFT code, with a search for lower electronic states, 2 runs (66 to 69 atoms): 29 to 58 s each on 16 vCPUs (AMD EPYC).", "searches for saddles and their ends with a learned potential, and not DFT (69 atoms): 36 s on one shared H100.", "rev-vdW-DF2 force constants of an adsorbate by finite differences in our DFT code (69 atoms): 230 s on 16 vCPUs (AMD EPYC)."]}